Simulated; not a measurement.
{"formula": "CaMnF5", "space_group": "P2_1/c", "property": "magnetic ordering temperature, exchange couplings and magnons", "method": {"name": "r²SCAN+U (U = 1.7 eV on Mn) fit to collinear orders' energies, with a classical Monte Carlo", "program": "The DFT code and UppASD 6.0.2", "known_error": "On oxides and fluorides with a U it was mostly too low, and came within a quarter of the measured ordering temperature for 7 of 9 in our first test but only 1 of 11 in a second, where it gave 0.1 to 2 times the measured one, and it was far too high for a ferromagnetic iodide."}, "notes": ["These values belong to the calculated collinear order, which may well not be the real one, and another order would have others.", "The couplings are from the energies of collinear orders, with the relaxed crystal held. 14 runs were made, in cells of up to 56 atoms. The k-meshes have 12 to 24 points.", "The Curie–Weiss temperature is much rougher than an ordering temperature, and can have the wrong sign where couplings compete.", "A coupling's neighbours are the number of such pairs that an atom of its first site has, on average.", "With the same couplings, quantum spins S would have mean-field and Curie–Weiss temperatures (S + 1)/S times as large as these classical ones.", "With a U the couplings and magnons may still be too strong. Classical spins order too low, which can hide that in the temperature.", "The remaining notes are on the crystal's structure and ground state.", "In our tests on five chlorides and bromides, the gap in r²SCAN with a U was up to 1.5 eV too narrow. We have tested no fluoride, whose gap may be several eV too narrow.", "r²SCAN+U can choose the wrong magnetic order, or give one to a crystal that really has none."], "caution": "Some of these results are doubtful; see the notes after them.", "structure": {"cell": {"a": 5.425, "b": 9.94, "c": 7.934, "beta": 111.22}, "sites": [["Ca", "4e", 0.0292, 0.0196, 0.255], ["Mn", "4e", 0.3804, 0.2468, 0.5981], ["F", "4e", 0.1, 0.1205, 0.5562], ["F", "4e", 0.1361, 0.1123, 0.0034], ["F", "4e", 0.324, 0.1949, 0.3333], ["F", "4e", 0.3429, 0.6358, 0.364], ["F", "4e", 0.3874, 0.6085, 0.8075]], "relaxed_in": "r²SCAN+U (U = 1.7 eV on Mn)", "starting_structure": "a calculated one from the Alexandria database"}, "values": {"neel_temperature_K": null, "mean_field_temperature_K": 108, "curie_weiss_temperature_K": -107, "model_keeps_the_order": true, "magnon_bandwidth_meV": 14, "fastest_magnon_speed_km_per_s": 8.4, "mean_spins_with_what_they_induce_μB": {"Mn": 4.0}, "chief_couplings": [{"pair": "Mn–Mn", "distance_Å": 3.97, "neighbours": 2, "spins": "opposed", "J_meV": -14.0}, {"pair": "Mn–Mn", "distance_Å": 6.24, "neighbours": 1, "spins": "parallel", "J_meV": 0.14}]}, "ground_state": {"method": "r²SCAN+U", "program": "dft", "energy_above_hull_meV_per_atom": 0, "magnetic_order": "antiferromagnetic"}, "notes_on_the_results": {"notes": ["They are fitted to E = −Σ J e·e over pairs of unit vectors, so a positive J favours parallel spins. There are 7 couplings, out to 6.2 Å, which take in those of longer bonds. Of the couplings, 5 are too small to tell from none, and taken as none. The fit misses the energies by 0.07 meV per spin, where those energies span 28 meV per spin.", "All of one atom's couplings add up to: Mn +28.0 meV. In such a sum each counts as positive where it favours this order. In the model, parallel spins lie 28 meV per spin above this order, with the structure held.", "In the model this order is stable against every small turn, so no spiral, canting or other order lies lower.", "In a classical Monte Carlo (UppASD) it orders at 8.5 K, against 108 K in mean field. Its couplings of over a twentieth of the strongest join the spins only into chains. The Monte Carlo's figure then rests on what little holds the order together, and on the shape of the sample that was simulated, so it isn't given as a value. Whether and where the real crystal orders would also depend on quantum fluctuations and on the anisotropy, which is left out.", "The magnons are from linear spin-wave theory without anisotropy. The long waves' speed in the slowest direction couldn't be settled."]}, "run_times": {"this_property": ["r²SCAN+U single point, 14 runs (spin-polarised): from 14 s to 43 s (both of those: 56 atoms, 16 k-points) on 16 vCPUs, summing to 6.1 min.", "UppASD, classical Heisenberg Monte Carlo temperature scan with the model's ground state and spin waves (4 spins and 6 couplings per cell, supercells of some thousands of spins): 21 s on 16 vCPUs (Intel Xeon).", "Together these used 1.7 vCPU-hours."]}}